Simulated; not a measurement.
{"formula": "Sr2CaPd7B2", "space_group": "R-3m", "property": "orbital make-up of the electronic states", "method": {"name": "r²SCAN, with Löwdin's projections of the states", "program": "our DFT code", "known_error": "In our tests on 61 crystals, our DFT code and VASP agreed within 0.05 eV on a centre and 1 point on a share nine times in ten, but another choice of orbitals often changes a share by 10 to 60% of itself, and typically moves a centre by 0.1 eV, or by 0.3 for an early metal's d and 0.7 for a metal's p."}, "notes": ["Our DFT code projects the states on free atoms' orbitals, made orthogonal by Löwdin's method, and our own script averages over energy, so counts and shares are approximate.", "A shell's centre is the mean energy of the middle 80% of its filled states, over all its element's atoms, and its marks are the means around their 10% and 90% points. Its count includes its share of the bonds, so a formally empty shell has one too.", "Energies are from the Fermi level, and states are counted down to −12 eV, or −17 for B 2p. A shell may have gaps between its marks, so its centre is a mean and needn't be a level. Weight in a distant band can pull a mark far out, and the centre too.", "Densities of states are of both spins, and are converged to about 5%, except beside narrow peaks and in dips. Those at the Fermi level are averaged over about 0.1 eV, so beside a steep edge they take in its tail.", "The rest of the states lies in shells that aren't named, such as most elements' outer s, or in no orbital, as between the atoms. Most metals' empty p shells aren't projected on, so their neighbours' counts and shares take in part of that weight.", "The empty d shells of Sr and Ca are projected on for the shares, and not for the counts.", "The d shells of Sr and Ca are wide enough to take in part of the neighbours' states, so their weight at the Fermi level can be too high."], "values": {"filled_shells": {"Pd 4d": {"electrons_per_atom": 9.3, "centre_eV": -3.37, "lower_mark_eV": -5.4, "upper_mark_eV": -1.8}, "B 2p": {"electrons_per_atom": 2.5, "centre_eV": -4.56, "lower_mark_eV": -6.2, "upper_mark_eV": -0.8}}, "states_at_the_fermi_level_per_eV_per_atom": 0.18, "mean_states_per_eV_per_atom_in_ranges_from_the_fermi_level": {"−1.5 to 0 eV": 0.38, "−0.3 to 0 eV": 0.2, "0 to 0.3 eV": 0.28, "0 to 1.5 eV": 0.38}, "shares_at_the_fermi_level_percent": {"Pd 4d": 28, "B 2p": 24, "Sr 4d": 21, "Ca 3d": 4, "the rest": 24}, "states_at_the_fermi_level_per_eV_per_atom_of_its_element": {"Sr 4d": 0.22, "Ca 3d": 0.077, "Pd 4d": 0.084, "B 2p": 0.25}}, "structure": {"cell": {"a": 5.555, "c": 23.255}, "sites": [["Sr", "6c", 0, 0, 0.1428], ["Ca", "3a", 0, 0, 0], ["Pd", "3b", 0, 0, 0.5], ["Pd", "18h", 0.1655, 0.8345, 0.3958], ["B", "6c", 0, 0, 0.3317]], "relaxed_in": "r²SCAN", "starting_structure": "a calculated one from the Open Quantum Materials Database"}, "ground_state": {"method": "r²SCAN", "program": "our DFT code", "energy_above_hull_meV_per_atom": 20, "magnetic_order": "none"}, "notes_on_the_results": {"notes": ["Within 1.5 eV of the Fermi level the density of states, per eV and atom and averaged over about 0.1 eV, is highest (0.69) at the lower end of that range. Within 1.5 eV of the Fermi level it is lowest (0.16) at −0.10 eV."]}, "run_times": {"this_property": ["Our DFT code, r²SCAN single point with density of states, 2 runs (12 atoms, 8×8×8 k-mesh, 14×14×14 k-mesh for the density of states): 35 to 36 s each on 16 vCPUs (AMD EPYC).", "Of these, the runs added for the analysis of the shells (methods run: r²SCAN) used 9.3 vCPU-minutes.", "Of these, the runs added for the analysis of the Fermi level (methods run: r²SCAN) used 9.6 vCPU-minutes.", "A calculation may also rest on runs that weren't added for it."]}}